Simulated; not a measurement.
{"formula": "NaMnHfS4", "space_group": "Cm", "property": "magnetic ground state among collinear orders", "method": {"name": "r²SCAN", "program": "dft", "known_error": "On metals of V to Ni other than oxides and halides in our tests, it told rightly whether a magnet has a net moment or is an antiferromagnet in 82 of 96, made strong magnets' net moments 14% too large on average, and gave moments to 13 of 22 that have no magnetic order. Its competing phases and elements may have used any of our builds. Put on one zero, their energies agreed within 0.13 meV per atom in nine of ten, but about one magnetic run in fifty ended in another state."}, "notes": ["The moments are spins alone, and a site's is that within a sphere whose radius is about 0.4 of its atom's shortest bond.", "A label such as S1 counts that element's sites, in the structure's order.", "The values with spin–orbit coupling rest on a further run, with no atom moved and the spins started along c. All the others leave it out.", "The polarisation is averaged over about 0.1 eV.", "r²SCAN can give a metal moments that are too large, or that the real one lacks, and can choose the wrong order."], "caution": "Some of these results are doubtful; see the notes after them.", "structure": {"cell": {"a": 13.861, "b": 3.664, "c": 6.13, "beta": 95.76}, "sites": [["Na", "2a", 0, 0, 0], ["Mn", "2a", 0.2523, 0, 0.1061], ["Hf", "2a", 0.7489, 0, 0.5952], ["S", "2a", 0.148, 0, 0.3996], ["S", "2a", 0.3517, 0, 0.8033], ["S", "2a", 0.649, 0, 0.9153], ["S", "2a", 0.8531, 0, 0.2894]], "relaxed_in": "r²SCAN", "starting_structure": "a calculated one, made by putting other elements into a structure from the Materials Project or the Crystallography Open Database and relaxing it with the learned potential PET-OMat"}, "values": {"magnetic_order": "ferromagnetic", "kind_of_order_is_decided_in_this_method": false, "net_moment_μB_per_formula_unit": 4.0, "magnetisation_T": 0.3, "site_moments_μB": {"Mn": 3.76, "Hf": 0.04, "S1": -0.04, "S2": -0.04}, "spin_polarisation_at_fermi_level_percent": 100, "whole_band_gap_of_the_insulating_spin_eV": 1.53, "with_spin_orbit": {"sizes_of_spin_moments_μB": {"Mn": 3.76}, "net_spin_moment_μB_per_formula_unit": 4.0}, "without_it_on_the_same_k_points": {"sizes_of_spin_moments_μB": {"Mn": 3.76}, "net_spin_moment_μB_per_formula_unit": 4.0}, "list_of_orders": [{"order": "parallel spins", "energy_meV_per_magnetic_atom": 0}, {"order": "spins opposed in none of the Mn–Mn pairs at 3.66 Å, none at 6.13 Å and all at 7.17 Å", "energy_meV_per_magnetic_atom": 1.4}, {"order": "spins opposed in all of the Mn–Mn pairs at 3.66 Å, all at 6.13 Å and half at 7.17 Å", "energy_meV_per_magnetic_atom": 21}, {"order": "spins opposed in none of the Mn–Mn pairs at 3.66 Å, half at 6.13 Å and none at 7.17 Å", "energy_meV_per_magnetic_atom": 32}]}, "ground_state": {"method": "r²SCAN", "program": "dft", "energy_above_hull_meV_per_atom": 35}, "notes_on_the_results": {"notes": ["By their coarse meshes of k-points, the list's energies can be several meV off.", "The magnetic order is undecided, since the lowest states are too close to rank with confidence. One of them has opposed spins and no net moment, and the values are for another.", "This is the lowest state found from eight collinear starts. The list's distances and energies, per Mn, are from rougher runs with fewer k-points, on the structure relaxed from parallel spins. With the full k-points, and relaxed only where that promised a gain, the best other state lies 2.3 meV per Mn higher. The list leaves out further states, from +61 up.", "It is a half-metal, with its gap in the minority spin.", "The ground state's bands, in r²SCAN, touch or overlap only slightly, and that functional can close a real gap."]}}